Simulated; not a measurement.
{"formula": "TiRuZn4", "space_group": "F-43m", "property": "spin–orbit splittings at the band edges", "method": {"name": "r²SCAN with spin–orbit coupling", "program": "dft", "known_error": "In our tests on 11 semiconductors with no atom heavier than tellurium, r²SCAN's split-off energies were typically 5% under the measured ones (in Carrier and Wei, arXiv:cond-mat/0403409), while its gaps are usually too narrow, and its spin splittings have had only one test against measurement (Sakano et al., arXiv:1205.3005)."}, "notes": ["The bands, and so the gap, were made self-consistent with spin–orbit coupling, with no atom moved.", "The remaining notes are on the crystal's structure and ground state.", "In an intermetallic compound, boride, carbide or silicide of a transition metal, the gap in r²SCAN can be too wide as well as too narrow."], "values": {"r²SCAN_gap_without_the_coupling_eV": 0.07, "r²SCAN_gap_with_the_coupling_eV": 0.0}, "structure": {"cell": {"a": 6.878}, "sites": [["Ti", "4a", 0, 0, 0], ["Ru", "4c", 0.25, 0.25, 0.25], ["Zn", "16e", 0.6248, 0.6248, 0.6248]], "relaxed_in": "r²SCAN", "starting_structure": "a calculated one from the Alexandria database"}, "ground_state": {"method": "r²SCAN", "program": "dft", "energy_above_hull_meV_per_atom": 10, "magnetic_order": "none"}, "notes_on_the_results": {"notes": ["With the coupling any gap is under 0.05 eV in this functional, so there are no band edges to tell of.", "HSE06 with the coupling keeps a gap, of 0.21 eV."]}, "run_times": {"this_property": ["r²SCAN+SOC single point with band energies (6 atoms, 6×6×6 k-mesh, with a search for the band edges over many further k-points): 7 s on 16 vCPUs (Intel Xeon)."]}}